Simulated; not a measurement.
{"formula": "C20H22AuF6N2O6Sb", "space_group": "P-1", "property": "spin–orbit splittings at the band edges", "method": {"name": "r²SCAN with spin–orbit coupling", "program": "dft", "known_error": "In our tests on 11 semiconductors with no atom heavier than tellurium, r²SCAN's split-off energies were typically 5% under the measured ones (in Carrier and Wei, arXiv:cond-mat/0403409), while its gaps are usually too narrow, and its spin splittings have had only one test against measurement (Sakano et al., arXiv:1205.3005)."}, "notes": ["The bands, and so the gap, were made self-consistent with spin–orbit coupling, with no atom moved.", "The crystal has an inversion, which with time reversal keeps every level twofold, so no band's spins are split.", "Coordinates of k are in the reciprocal axes of the conventional cell.", "The remaining notes are on the crystal's structure and ground state.", "In a crystal of molecules, the gap in r²SCAN+rVV10 was typically 35 to 45% narrower than by G₀W₀ in our tests."], "structure": {"cell": {"a": 7.283, "b": 8.649, "c": 10.545, "alpha": 97.42, "beta": 108.35, "gamma": 103.72}, "sites": [["N", "2i", 0.1789, 0.898, 0.9429], ["H", "2i", 0.0367, 0.3308, 0.9428], ["H", "2i", 0.0705, 0.3585, 0.3146], ["H", "2i", 0.0835, 0.2801, 0.7882], ["H", "2i", 0.1375, 0.5585, 0.4185], ["H", "2i", 0.2083, 0.9405, 0.2465], ["H", "2i", 0.2787, 0.3117, 0.9512], ["H", "2i", 0.2709, 0.4174, 0.4771], ["H", "2i", 0.3007, 0.2156, 0.336], ["H", "2i", 0.3819, 0.8241, 0.2967], ["H", "2i", 0.4131, 0.0108, 0.4066], ["H", "2i", 0.4183, 0.3596, 0.7833], ["Au", "1a", 0, 0, 0], ["Sb", "1b", 0, 0, 0.5], ["C", "2i", 0.1492, 0.3493, 0.8942], ["C", "2i", 0.1944, 0.46, 0.3878], ["C", "2i", 0.2676, 0.8314, 0.8931], ["C", "2i", 0.3385, 0.5771, 0.8391], ["C", "2i", 0.3697, 0.7445, 0.8351], ["C", "2i", 0.3652, 0.9458, 0.3006], ["C", "2i", 0.3988, 0.2708, 0.2856], ["C", "2i", 0.4278, 0.4343, 0.2762], ["C", "2i", 0.4393, 0.4876, 0.7837], ["C", "2i", 0.4972, 0.8183, 0.769], ["O", "2i", 0.2072, 0.5205, 0.8993], ["O", "2i", 0.3336, 0.5295, 0.3252], ["O", "2i", 0.493, 0.0266, 0.2351], ["F", "2i", 0.0466, 0.9838, 0.6841], ["F", "2i", 0.1117, 0.8266, 0.4729], ["F", "2i", 0.259, 0.1535, 0.5531]], "relaxed_in": "r²SCAN+rVV10", "starting_structure": "a measured one from the Crystallography Open Database"}, "values": {"r²SCAN_gap_without_the_coupling_eV": 3.12, "r²SCAN_gap_with_the_coupling_eV": 3.08, "valence_top_at": "zone-boundary point k = (0.5, 0, 0)", "conduction_bottom_at": "zone-boundary point k = (0.5, 0, 0)", "valence_spin_splitting_meV": 0, "valence_spin_splitting_coefficient_α_eV_Å": 0, "conduction_spin_splitting_meV": 0, "conduction_spin_splitting_coefficient_α_eV_Å": 0}, "ground_state": {"method": "r²SCAN+rVV10", "program": "dft", "energy_above_hull_meV_per_atom": 284, "magnetic_order": "none"}, "notes_on_the_results": {"notes": ["Without the coupling, neither edge is a threefold level that lies clear of the other bands, so no split-off energy is given.", "The remaining notes are on the crystal's structure and ground state.", "Its volume ends 5% smaller than in the measured structure from which it began. The calculation leaves out thermal and zero-point expansion."]}, "run_times": {"this_property": ["r²SCAN single point, 2 runs (58 atoms): 13 s (18 k-points) and 35 s (75 k-points) on 16 vCPUs (Intel Xeon).", "r²SCAN single point with band energies, 2 runs (58 atoms, 18 k-points): 25 s (bands at 61 k-points) and 31 s (bands at 78 k-points) on 16 vCPUs (Intel Xeon).", "r²SCAN+SOC single point with band energies (58 atoms, 18 k-points, with a search for the band edges over many further k-points): 30 s on 16 vCPUs (Intel Xeon).", "Together these used 36 vCPU-minutes."]}}